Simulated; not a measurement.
{"formula": "RbLa2CuS4", "space_group": "Cmcm", "property": "refractive index and optical absorption", "method": {"name": "r²SCAN+rVV10 by independent particles, moved to HSE06's gap, without excitons, local fields, phonons or spin–orbit coupling", "program": "dft", "known_error": "In our tests on 54 crystals with direct gaps over 1.2 eV, it missed the refractive index measured below the gap by 3% on average, while Abbe numbers were about a quarter too high, and absorption near the edge was often only half the measured."}, "notes": ["r²SCAN+rVV10 misplaces the f levels of La, so the transitions from or to them are unreliable.", "The onsets share the error of HSE06's gap. In our tests on 80 compounds of Cu or Ag, HSE06 missed the measured gap by 0.35 eV on average, and was usually too narrow.", "Coordinates of k are in the reciprocal axes of the conventional cell.", "The remaining notes are on the crystal's structure and ground state.", "r²SCAN+rVV10 puts Cu's and Ag's filled d levels too high, so such a compound's gap is typically 0.6 to 1.1 eV too narrow, and can close."], "caution": "Some of these results are doubtful; see the notes after them.", "values": {"refractive_index_at_long_wavelengths": 2.34, "electronic_permittivity": 5.49, "refractive_index_at_589_nm": 2.52, "refractive_index_at_589_nm_by_polarisation": {"along a": 2.5, "along b": 2.44, "along c": 2.61}, "birefringence_at_long_wavelengths": 0.134, "birefringence_at_589_nm": 0.167, "abbe_number": null, "onset_of_direct_absorption_at_1_per_μm_eV": 3.09, "onset_above_band_gap_eV": 1.06, "onset_of_direct_absorption_at_10_per_μm_eV": 3.53, "direct_absorption_at_589_nm_per_μm": 0.4, "efficiency_of_an_ideal_solar_cell_0.5_μm_thick_by_direct_absorption_percent": 10.1}, "structure": {"cell": {"a": 4.146, "b": 14.274, "c": 14.105}, "sites": [["Rb", "4c", 0, 0.1042, 0.25], ["La", "8f", 0, 0.3654, 0.0604], ["Cu", "4c", 0, 0.8337, 0.25], ["S", "4a", 0, 0, 0], ["S", "4c", 0, 0.4225, 0.25], ["S", "8f", 0, 0.2607, 0.6154]], "relaxed_in": "r²SCAN+rVV10", "starting_structure": "a calculated one, made by putting other elements into a structure from the Materials Project or the Crystallography Open Database and relaxing it with the learned potential PET-OMat"}, "ground_state": {"method": "r²SCAN+rVV10", "program": "dft", "energy_above_hull_meV_per_atom": 0, "magnetic_order": "none"}, "notes_on_the_results": {"notes": ["Every transition is moved up by 0.72 eV, which makes the least direct gap 2.05 eV, as in HSE06. The band gap in HSE06 is 2.03 eV, and without phonons nothing is absorbed between the two.", "The transition across r²SCAN+rVV10's least direct gap, at the zone-boundary point k = (0, 1, 0), is forbidden or nearly so: its Kane energy 2|p|²/m is under 0.01 eV. The first transition at that point whose mean Kane energy is 1 eV or more lies 1.52 eV higher.", "Direct absorption that is under 1 per μm, but can still matter in a thick piece, begins at the least direct gap of 2.05 eV.", "Some polarisation reaches 1 per μm at 2.12 eV, but from 2.24 to 3.01 eV none does, and only at 3.18 eV do they all. By axis, it is first reached at 3.18 eV along a, 2.12 eV along b and 3.16 eV along c. In between, the strongest absorption falls back to 0.58 per μm, at 2.98 eV.", "Up to 9 eV, the mean ε₂, smoothed by 0.1 eV, has peaks of 6.6 at 4.0 eV and 6.4 at 6.6 eV.", "Light of 589 nm lies above the direct gap, so the index there is the real part of a complex one, which we haven't tested and which can change fast with the wavelength. The mean index rises by 0.1108 from 656 to 486 nm, for an Abbe number of 13.7, which doesn't count, since the crystal absorbs at or near those wavelengths.", "Sunlight (AM1.5G) offers 13.9 mA/cm² above the band gap of 2.03 eV, of which a film 500 nm thick on a mirror, with no reflection at its front, absorbs 6.4. With only the radiative loss of a perfect absorber with that gap, a film's efficiency would be 10.1%.", "A weaker band lies below the main absorption, and the onset at 1 per μm may be either's."]}, "run_times": {"this_property": ["HSE06 single point with band energies (16 atoms, 40 k-points, bands at 2 k-points): 35 s on 32 vCPUs (Intel Xeon).", "r²SCAN+rVV10 single point with independent-particle optics (16 atoms, 48 k-points, 24-point k-mesh for the optics, 198 bands, k·p interpolation between the k-points): 2.2 min on 4 vCPUs (Intel Xeon).", "r²SCAN+rVV10 single point with independent-particle optics (16 atoms, 48 k-points, 1 k-point for the optics, 73 empty bands): 54 s on 4 vCPUs (Intel Xeon).", "Together these used 31 vCPU-minutes."]}}